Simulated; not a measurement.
{"material": "amorphous SiO₂/largely crystalline HfO₂ with an oxide layer of 50% Ca and 50% Na", "family": "dipole layers between amorphous silica and largely crystalline hafnia", "design": {"dopant": "Na", "codopant": "Ca", "share": 50}, "added_cations_1e14_per_cm2": {"Ca": 3.63, "Na": 3.63}, "method": "Learned potentials made this structure. NEP89 quenched the two films, and PET-MAD relaxed them, and then, with every mass set to 25 u, melted the middle of the stack at 5000 K, held it at 3200 K for 4.5 ps, cooled it to 1400 K in 9 ps and then to 100 K, and relaxed it. r²SCAN at 500 eV (PAW, Γ point, dipole correction) then relaxed it for up to 12 steps, towards 0.12 eV/Å. Atoms tagged 0 stayed where the potentials put them, and those tagged 2 moved as one body. The undoped stacks' and crystalline oxides' values were calculated beforehand in the DFT code, with the same PAW files. A threshold shift is the vacuum step of a blank, which is the same stack with a layer of HfO₂, less this stack's.", "check_against_measurements": "This method missed its check: for six elements, differences between mean shifts were 0.32 V off, where 0.25 was allowed and predicting no change gives 0.44. That supports a large change's direction, and not its size. The other quantities are unchecked. No measured shift was compared for Ca. No measured shift was compared for Na.", "limits": "There is no silicon channel, gate metal or fixed charge, and the layer was put at the interface by hand. The potentials have no explicit long-range electrostatics. PET-MAD's energies favour large dipoles more than r²SCAN's do, so it probably exaggerates differences between layers. The slab's free faces can set its gap. The melt's height is fixed by an assumed volume for each oxide, which the added thickness mostly repeats.", "note": "This is one small glass. Its step scatters from glass to glass by 0.6 to 1.2 V, depending on the layer, so only the mean of many is a prediction. A state's shares are as the DFT code divides it among the atoms, and another division would give other shares.", "zero_of_the_shifts": "The blank only adds HfO₂ to HfO₂, which should shift nothing, yet its vacuum step lies 0.26 ± 0.05 V from that of the stack with no layer, for an unknown cause. So the zero of these shifts is unsure by about that much, and those from the blank were mostly more negative than the measured ones.", "threshold_shift_of_all_cells_V": {"mean": -1.185, "standard_error": 0.087, "cells": 128, "mean_from_the_stack_with_no_layer": -0.92}, "r2SCAN": {"vacuum_step_hafnia_less_silica_eV": 0.369, "slab_gap_eV": 3.371, "highest_filled_state_shares": {"O": 0.94, "Si": 0.0, "Hf": 0.04, "Na": 0.0, "Ca": 0.02}, "lowest_empty_state_shares": {"O": 0.67, "Si": 0.19, "Hf": 0.0, "Na": 0.1, "Ca": 0.03}, "threshold_shift_V": -2.145, "largest_force_left_eV_per_angstrom": 0.113, "dopants": {"Ca": {"effective_coordination_number": 4.34, "oxygen_bond_angstrom": 2.314, "share_of_its_oxygens_on_Si": 0.58, "share_of_its_oxygens_on_Hf": 0.53}, "Na": {"effective_coordination_number": 3.81, "oxygen_bond_angstrom": 2.354, "share_of_its_oxygens_on_Si": 0.69, "share_of_its_oxygens_on_Hf": 0.31}}, "Si_O_Si_bridges": 42, "oxygens_on_one_Si": 12, "O_O_bonds": 0}, "structure_from_the_learned_potentials": {"cell_angstrom": [10.5, 10.5, 29.0], "elements": "O O Si O Si Si Si O O O O Si O O O O O O O Si O Si O Si O Si Si O O Si O Si O O O O O Si O O Si O Si Si O O Si O O O O Si Si O O O Si O Si O O O O O O O O Si O Si Si O O O O O Hf O O Hf Hf Hf O O Hf O O O O O Hf O O Hf Hf Hf Hf O O O O O Hf O Hf O O O Hf O O O O O O O Hf Hf Hf Hf Hf O Hf Hf O O O O O O Hf O O Hf O O O Hf O O Hf O O O Na O O O Ca Ca Na Na Ca O O Ca Na O", "tags": "10101110010010010110101010010010010000111011101000000100111001110110001011212111111121122221121212111121122121122222111111212111111121111221111111111111111111", "positions_angstrom": [[3.44, 1.386, 10.102], [4.858, 1.587, 7.729], [5.058, 6.978, 9.599], [4.294, 5.002, 6.807], [9.127, 2.446, 16.107], [4.003, 0.968, 11.588], [3.712, 3.481, 13.592], [9.667, 4.363, 6.212], [8.791, 8.791, 8.355], [1.966, 8.004, 11.846], [9.619, 6.216, 7.875], [8.195, 3.984, 6.832], [4.487, 6.209, 10.822], [8.882, 0.385, 5.26], [7.023, 5.058, 6.476], [0.577, 4.214, 11.088], [2.601, 3.229, 5.996], [10.34, 4.843, 13.577], [8.234, 5.383, 11.885], [2.325, 1.642, 6.096], [3.126, 2.994, 15.048], [7.65, 1.052, 6.106], [3.081, 10.286, 12.195], [9.894, 7.629, 8.611], [5.941, 8.356, 9.896], [5.708, 5.776, 7.064], [1.197, 8.036, 6.335], [10.251, 9.513, 11.53], [0.794, 8.129, 7.933], [0.125, 5.529, 6.781], [7.547, 9.382, 11.673], [8.999, 10.402, 8.361], [2.305, 1.253, 7.699], [3.446, 8.23, 14.128], [0.942, 1.291, 5.354], [7.701, 0.554, 7.658], [5.988, 5.991, 8.652], [3.509, 1.893, 8.606], [5.477, 0.348, 11.107], [4.967, 8.563, 12.273], [3.281, 8.72, 12.622], [0.524, 9.231, 5.483], [5.978, 9.29, 11.209], [9.675, 1.54, 13.582], [9.381, 8.739, 16.957], [8.339, 3.732, 8.429], [0.33, 7.999, 11.629], [3.242, 3.494, 8.616], [4.696, 9.592, 7.172], [5.389, 7.23, 6.402], [7.774, 2.646, 6.053], [4.857, 0.524, 6.471], [4.173, 8.086, 7.08], [10.275, 7.305, 10.17], [3.883, 7.493, 8.574], [3.593, 0.827, 5.487], [0.814, 3.909, 12.642], [2.404, 4.23, 12.894], [8.863, 10.321, 11.395], [1.544, 5.079, 7.441], [6.196, 0.616, 5.573], [8.7, 2.475, 14.511], [4.352, 6.224, 16.558], [8.871, 0.438, 9.866], [0.556, 6.672, 5.715], [0.471, 2.362, 13.061], [0.172, 1.994, 16.238], [10.387, 0.167, 5.84], [2.803, 8.039, 6.219], [2.924, 4.26, 7.211], [9.105, 5.865, 13.136], [10.269, 0.291, 7.451], [5.004, 2.66, 20.335], [8.513, 0.963, 20.913], [6.096, 4.458, 21.916], [4.997, 0.454, 14.513], [1.821, 6.204, 22.893], [6.635, 7.897, 17.511], [8.28, 1.277, 16.874], [0.22, 10.095, 16.118], [5.482, 6.268, 18.266], [4.076, 1.087, 16.082], [3.36, 2.53, 17.576], [8.369, 7.982, 20.962], [9.506, 0.955, 22.671], [5.283, 0.856, 17.884], [5.443, 2.82, 16.195], [6.094, 0.957, 21.923], [8.292, 2.705, 23.017], [3.15, 7.956, 22.854], [6.984, 6.21, 21.298], [8.245, 6.148, 14.46], [1.488, 4.127, 17.802], [1.821, 9.701, 22.896], [4.14, 7.905, 21.063], [6.984, 2.706, 21.298], [1.381, 2.102, 17.956], [8.29, 6.2, 23.013], [4.332, 7.893, 18.961], [6.633, 4.62, 17.697], [1.055, 8.511, 15.337], [7.395, 6.276, 19.34], [9.508, 4.456, 22.658], [2.408, 0.869, 19.417], [5.422, 2.93, 18.142], [3.146, 0.954, 22.844], [0.069, 2.698, 21.955], [9.569, 6.11, 18.07], [6.984, 9.708, 21.301], [8.492, 4.434, 20.842], [2.696, 6.201, 21.015], [8.29, 9.702, 23.024], [0.068, 6.203, 21.957], [0.068, 9.701, 21.966], [6.094, 7.957, 21.925], [0.781, 4.451, 23.731], [4.024, 4.447, 21.024], [3.829, 1.029, 20.892], [5.494, 9.392, 18.246], [8.553, 4.463, 18.584], [3.056, 4.479, 16.659], [5.115, 6.148, 20.451], [9.506, 7.956, 22.667], [8.716, 7.902, 18.673], [3.148, 4.457, 22.843], [2.574, 9.438, 20.992], [7.469, 9.785, 19.206], [0.061, 0.27, 18.34], [4.997, 4.401, 13.753], [7.279, 2.615, 19.216], [2.795, 7.787, 16.077], [5.035, 9.802, 20.366], [0.781, 0.956, 23.74], [8.725, 1.101, 18.826], [4.373, 9.281, 16.539], [8.779, 1.153, 12.266], [9.876, 2.772, 18.829], [1.82, 2.703, 22.891], [0.78, 7.95, 23.738], [1.896, 5.976, 15.925], [1.405, 9.487, 19.236], [4.179, 4.622, 18.655], [10.455, 8.26, 19.596], [2.66, 2.824, 21.076], [2.697, 4.974, 10.68], [4.044, 2.28, 12.478], [9.994, 0.172, 14.35], [2.008, 8.295, 17.862], [6.773, 4.352, 15.236], [5.666, 8.975, 14.73], [6.008, 5.562, 12.222], [1.168, 6.145, 19.107], [9.299, 4.866, 10.058], [10.029, 7.213, 12.76], [2.094, 0.466, 16.57], [10.16, 6.616, 15.86], [6.993, 2.06, 9.344], [8.791, 3.939, 16.587]]}, "structure_after_r2SCAN": {"cell_angstrom": [10.5, 10.5, 29.0], "elements": "O O Si O Si Si Si O O O O Si O O O O O O O Si O Si O Si O Si Si O O Si O Si O O O O O Si O O Si O Si Si O O Si O O O O Si Si O O O Si O Si O O O O O O O O Si O Si Si O O O O O Hf O O Hf Hf Hf O O Hf O O O O O Hf O O Hf Hf Hf Hf O O O O O Hf O Hf O O O Hf O O O O O O O Hf Hf Hf Hf Hf O Hf Hf O O O O O O Hf O O Hf O O O Hf O O Hf O O O Na O O O Ca Ca Na Na Ca O O Ca Na O", "tags": "10101110010010010110101010010010010000111011101000000100111001110110001011212111111121122221121212111121122121122222111111212111111121111221111111111111111111", "positions_angstrom": [[3.472, 1.385, 10.101], [4.858, 1.587, 7.729], [5.046, 6.954, 9.605], [4.294, 5.002, 6.807], [9.113, 2.376, 16.137], [3.999, 0.925, 11.6], [3.686, 3.418, 13.63], [9.667, 4.363, 6.212], [8.791, 8.791, 8.355], [1.943, 7.951, 11.853], [9.619, 6.216, 7.875], [8.195, 3.984, 6.832], [4.48, 6.168, 10.819], [8.882, 0.385, 5.26], [7.023, 5.058, 6.476], [0.574, 4.152, 11.1], [2.601, 3.229, 5.996], [10.31, 4.778, 13.58], [8.218, 5.318, 11.873], [2.325, 1.642, 6.096], [3.102, 2.92, 15.072], [7.65, 1.052, 6.106], [3.066, 10.219, 12.144], [9.894, 7.629, 8.611], [5.919, 8.331, 9.908], [5.708, 5.776, 7.064], [1.197, 8.036, 6.335], [10.242, 9.473, 11.536], [0.794, 8.129, 7.933], [0.125, 5.529, 6.781], [7.55, 9.334, 11.644], [8.999, 10.402, 8.361], [2.305, 1.253, 7.699], [3.416, 8.166, 14.128], [0.942, 1.291, 5.354], [7.701, 0.554, 7.658], [5.988, 5.991, 8.652], [3.509, 1.893, 8.606], [5.474, 0.307, 11.131], [4.959, 8.515, 12.286], [3.266, 8.667, 12.627], [0.524, 9.231, 5.483], [5.97, 9.251, 11.23], [9.66, 1.465, 13.61], [9.368, 8.652, 17.001], [8.339, 3.732, 8.429], [0.311, 7.955, 11.641], [3.242, 3.494, 8.616], [4.696, 9.592, 7.172], [5.389, 7.23, 6.402], [7.774, 2.646, 6.053], [4.857, 0.524, 6.471], [4.173, 8.086, 7.08], [10.274, 7.283, 10.161], [3.883, 7.493, 8.574], [3.593, 0.827, 5.487], [0.789, 3.838, 12.658], [2.375, 4.158, 12.93], [8.86, 10.286, 11.402], [1.544, 5.079, 7.441], [6.196, 0.616, 5.573], [8.688, 2.396, 14.539], [4.319, 6.145, 16.581], [8.878, 0.421, 9.872], [0.556, 6.672, 5.715], [0.446, 2.292, 13.072], [0.156, 1.928, 16.266], [10.387, 0.167, 5.84], [2.803, 8.039, 6.219], [2.924, 4.26, 7.211], [9.078, 5.798, 13.136], [10.269, 0.291, 7.451], [4.975, 2.573, 20.36], [8.494, 0.874, 20.936], [6.069, 4.367, 21.944], [4.906, 0.372, 14.504], [1.794, 6.113, 22.92], [6.595, 7.812, 17.529], [8.268, 1.209, 16.903], [0.195, 10.007, 16.154], [5.442, 6.184, 18.296], [4.027, 0.986, 16.107], [3.326, 2.445, 17.585], [8.341, 7.893, 20.984], [9.479, 0.864, 22.698], [5.245, 0.763, 17.904], [5.419, 2.724, 16.22], [6.067, 0.866, 21.951], [8.265, 2.614, 23.045], [3.124, 7.865, 22.882], [6.957, 6.119, 21.325], [8.203, 6.082, 14.449], [1.458, 4.051, 17.855], [1.794, 9.61, 22.924], [4.113, 7.812, 21.097], [6.957, 2.616, 21.326], [1.351, 2.022, 18.001], [8.263, 6.109, 23.041], [4.293, 7.806, 18.985], [6.598, 4.535, 17.721], [1.027, 8.43, 15.35], [7.36, 6.191, 19.365], [9.481, 4.365, 22.685], [2.387, 0.788, 19.443], [5.391, 2.836, 18.163], [3.12, 0.863, 22.871], [0.042, 2.607, 21.982], [9.539, 6.024, 18.109], [6.957, 9.617, 21.329], [8.466, 4.343, 20.862], [2.668, 6.108, 21.047], [8.262, 9.611, 23.051], [0.042, 6.112, 21.985], [0.041, 9.61, 21.993], [6.066, 7.866, 21.952], [0.754, 4.36, 23.758], [3.999, 4.355, 21.057], [3.802, 0.94, 20.925], [5.462, 9.306, 18.275], [8.52, 4.379, 18.615], [3.016, 4.404, 16.705], [5.087, 6.058, 20.485], [9.479, 7.865, 22.694], [8.691, 7.814, 18.716], [3.122, 4.366, 22.87], [2.545, 9.35, 21.019], [7.446, 9.701, 19.228], [0.043, 0.193, 18.368], [4.965, 4.351, 13.766], [7.249, 2.519, 19.242], [2.759, 7.703, 16.094], [5.011, 9.71, 20.395], [0.754, 0.865, 23.767], [8.701, 1.012, 18.856], [4.339, 9.203, 16.555], [8.747, 1.101, 12.292], [9.842, 2.688, 18.856], [1.793, 2.612, 22.918], [0.753, 7.859, 23.765], [1.857, 5.897, 15.951], [1.385, 9.402, 19.265], [4.143, 4.54, 18.678], [10.429, 8.184, 19.63], [2.631, 2.73, 21.108], [2.729, 4.867, 10.751], [4.015, 2.226, 12.501], [9.986, 0.093, 14.363], [1.968, 8.222, 17.87], [6.734, 4.264, 15.287], [5.617, 8.911, 14.754], [5.992, 5.606, 12.306], [1.13, 6.056, 19.165], [9.32, 4.856, 10.062], [9.996, 7.149, 12.743], [2.059, 0.37, 16.603], [10.133, 6.525, 15.905], [7.025, 2.07, 9.394], [8.764, 3.867, 16.611]]}, "run_times": ["melt and quench of 2 cells with the learned potential PET-MAD, 64 runs (158 atoms): 2,185 to 5,118 s each on 4 vCPUs (AMD EPYC, Intel Xeon).", "r²SCAN relaxation, 128 runs (158 atoms): 114 to 1,376 s each on 16 vCPUs (AMD EPYC, Intel Xeon).", "HSE06 single point, 4 runs (158 atoms): 381 to 628 s each on 16 vCPUs (AMD EPYC)."]}